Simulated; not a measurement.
{"material": "amorphous Sb₃₇Ge₁₈Te₄₅", "family": "selector and phase-change alloys", "design": {"base": "Te", "second": "Sb", "second_percent": 37, "third": "Ge", "third_percent": 18, "fourth": null, "fourth_percent": 0}, "nominal_atomic_percent": {"Ge": 18.0, "Sb": 37.0, "Te": 45.0}, "method": "One cell of this glass, which learned potentials quenched from the melt and DFT then relaxed. One cell's values scatter about the glass's. The melts were cooled under a load, which was chosen to bring six trial glasses near their measured densities. So fast a quench leaves more disorder than a real glass has, and the composition may really crystallise or unmix. The cells were relaxed in r²SCAN+rVV10 at one k-point, without spin, first by VASP and then more tightly by our DFT code, which moved this cell's atoms by up to 0.21 Å. The density, the neighbours, the spectrum and HSE06's levels are our DFT code's, of the cells as it left them. The moduli, the formation energy and any dielectric constant are VASP's, of the cells as VASP had left them. A cell counts as relaxed if no force is over 0.15 eV/Å. A learned potential proposes how the ions follow a strain or a field, and directions in which it slides are pinned. That can leave one cell's modulus a fifth too high. The moduli are Voigt's averages, an upper bound. Neighbours are counted within 0.4 Å of the sum of their covalent radii but not across four-membered rings, and their means are over the atoms. The mean bond length averages each kind of bond's median. The formation energy is from the elements' crystals and molecules, whose runs had their own cutoff and k-meshes, with no correction. The electrons' responses are plain r²SCAN's. The spectrum is our DFT code's, of independent electrons on a 2×2×2 mesh, with the empty bands raised by HSE06's shift. Tauc's line is fitted where α is 100,000 to 400,000 per cm. The index is at 1550 nm, from that spectrum alone. The index leaves out the defects' absorption, below the Tauc gap or under 0.25 eV in r²SCAN. A nearly gapless cell's index can be a fifth from the others'. In plain r²SCAN this cell's gap is 0.33 eV at Γ, but 0.17 eV on the spectrum's mesh, so a gap at Γ overstates its band gap.", "check_against_measurements": {"summary": "Against measurements on chalcogenide films and glasses, this method's mean error, and its root-mean-square error in a change, were: density 3% low and 4% (32 cases, and 1 with no value); Young's modulus 14% low and 20% (32 cases); index 7% high and 11% (18 cases); dielectric constant κ 4% high and 24% (8 cases, and 2 with no value); Tauc gap 22% low and 29% (27 cases). Over amorphous materials of all sorts, they were 1% high and 2% for 50 bond lengths, and 1% high and 13% for 53 coordination numbers. Between like materials the Tauc gap did no better than predicting no change. There were too few cases to judge dielectric constant κ. No formation energy or thermal conductivity was compared. The check didn't have our DFT code's relaxation, spectra and levels, so the errors with those are untested.", "properties": {"density": {"bar": "met", "least_change_taken_as_resolved": "10%"}, "Young's modulus": {"bar": "missed, with an error in a change of 20%, against a bar of 13% and 44% for predicting no change", "least_change_taken_as_resolved": "22%"}, "refractive index": {"bar": "missed, with an error in a change of 11%, against a bar of 3.5% and 22% for predicting no change", "least_change_taken_as_resolved": "13%"}, "mean bond length": {"bar": "missed, with an error in a change of 2.7% among films, against a bar of 2% and 22% for predicting no change", "least_change_taken_as_resolved": "4%"}, "mean coordination number": {"bar": "missed, with an error in a change of 13% (15% among films), against a bar of 10% and 69% for predicting no change", "least_change_taken_as_resolved": "17%"}}, "failed": {"Tauc gap, between like materials": "an error in a change of 29%, against a bar of 9% and 24% for predicting no change"}}, "atoms_in_the_cell": {"Ge": 18, "Sb": 38, "Te": 46}, "density_g_per_cm3": 5.835, "youngs_modulus_gpa": null, "mean_coordination": 2.843, "mean_bond_length_angstrom": 2.794, "formation_energy_ev_per_atom": 0.058, "refractive_index": null, "tauc_gap_ev": 0.418, "bulk_modulus_gpa": null, "shear_modulus_gpa": null, "hse06_gap_between_levels_at_gamma_ev": 0.501, "failures": ["It gave no response to a field. As VASP had left it, its gap in r²SCAN is under 0.25 eV on the spectrum's finer mesh, which is too narrow for a finite field, and its response is left out."], "structure_from_the_learned_potential": {"cubic_cell_side_angstrom": 14.887, "positions_angstrom": {"Ge": [[7.661, 5.932, 14.298], [2.407, 7.935, 10.617], [10.179, 5.453, 10.067], [14.288, 12.194, 6.404], [5.203, 5.123, 2.321], [11.787, 9.329, 10.354], [8.251, 2.417, 8.546], [3.848, 7.247, 1.849], [3.548, 11.832, 10.093], [8.203, 2.119, 14.57], [7.455, 10.814, 9.25], [1.148, 3.076, 13.554], [14.49, 1.242, 14.003], [7.454, 9.925, 0.887], [14.351, 0.92, 7.691], [13.516, 8.979, 8.603], [0.801, 5.317, 12.637], [8.802, 12.473, 5.897]], "Sb": [[6.458, 13.842, 2.736], [6.25, 3.3, 10.157], [5.177, 14.493, 7.023], [11.295, 11.806, 11.255], [11.029, 2.02, 11.778], [14.162, 6.51, 10.84], [2.826, 0.85, 10.085], [10.327, 0.091, 2.856], [14.029, 12.203, 12.149], [0.827, 14.256, 0.602], [8.256, 13.654, 12.031], [12.324, 2.21, 0.33], [9.945, 5.01, 1.185], [1.474, 6.751, 14.746], [10.948, 3.528, 3.643], [3.611, 10.353, 13.442], [10.523, 11.589, 14.116], [14.624, 0.216, 3.232], [6.979, 5.586, 6.707], [7.518, 8.231, 3.555], [2.401, 12.313, 3.024], [1.691, 4.51, 7.894], [0.802, 3.426, 5.334], [6.075, 9.489, 7.37], [2.145, 8.512, 7.978], [14.227, 6.044, 1.7], [9.011, 12.515, 1.924], [1.348, 0.522, 5.804], [0.44, 2.479, 9.667], [4.196, 6.218, 5.98], [5.126, 13.651, 0.13], [13.625, 2.974, 2.741], [9.672, 8.052, 9.384], [14.785, 6.878, 7.223], [10.556, 7.459, 2.621], [14.841, 9.496, 3.751], [10.035, 0.011, 5.747], [8.409, 8.121, 6.333]], "Te": [[9.651, 8.828, 14.619], [12.382, 7.919, 12.475], [1.068, 9.116, 12.646], [7.656, 1.563, 6.097], [3.395, 2.279, 12.564], [4.643, 9.29, 10.974], [13.03, 2.701, 6.31], [4.701, 8.413, 4.157], [6.415, 0.704, 12.972], [12.289, 4.884, 14.254], [12.646, 9.965, 6.331], [6.381, 6.028, 9.47], [13.0, 13.719, 8.391], [6.802, 11.509, 13.546], [12.864, 8.562, 1.498], [0.59, 10.729, 8.96], [4.88, 11.364, 2.111], [4.121, 0.11, 4.407], [13.258, 11.911, 14.844], [4.299, 2.371, 8.118], [0.997, 6.864, 4.077], [12.605, 4.349, 9.986], [1.473, 10.115, 1.368], [11.72, 5.996, 4.809], [1.857, 3.976, 1.013], [9.861, 10.919, 4.06], [13.865, 0.188, 11.692], [5.76, 7.91, 14.876], [12.886, 13.044, 3.891], [9.717, 11.615, 8.189], [8.901, 4.05, 11.973], [4.102, 3.857, 4.413], [3.041, 5.47, 11.303], [3.211, 0.77, 1.184], [2.871, 12.953, 12.505], [9.728, 0.542, 9.7], [2.096, 10.792, 5.36], [2.603, 13.498, 7.833], [9.819, 4.301, 7.715], [10.217, 14.842, 13.824], [5.902, 3.985, 14.867], [6.202, 11.823, 5.717], [8.228, 9.451, 11.398], [6.057, 12.947, 9.886], [7.895, 1.612, 2.331], [7.617, 5.376, 3.439]]}}, "structure_relaxed_by_dft": {"cubic_cell_side_angstrom": 14.977, "positions_angstrom": {"Ge": [[7.339, 5.915, 14.32], [2.373, 7.906, 10.712], [10.266, 5.565, 10.111], [14.215, 12.409, 6.402], [4.983, 5.368, 2.424], [12.083, 9.236, 10.391], [8.375, 2.466, 8.566], [3.509, 7.596, 1.968], [3.674, 11.904, 10.133], [8.294, 2.103, 14.485], [7.537, 10.936, 9.28], [1.248, 2.994, 13.73], [14.606, 1.195, 14.101], [7.52, 10.046, 0.722], [14.459, 0.913, 7.801], [13.739, 9.008, 8.559], [0.88, 5.19, 12.71], [8.94, 12.522, 5.91]], "Sb": [[6.613, 13.887, 2.695], [6.46, 3.296, 10.318], [5.149, 14.6, 7.094], [11.67, 11.696, 11.25], [11.162, 1.979, 11.769], [14.38, 6.363, 10.877], [2.73, 0.89, 10.288], [10.38, 0.129, 2.83], [14.262, 12.225, 12.41], [0.771, 14.249, 0.599], [8.311, 13.617, 12.186], [12.448, 2.232, 0.327], [9.887, 5.154, 1.221], [1.497, 6.698, 14.788], [10.792, 3.713, 3.702], [3.507, 10.39, 13.559], [10.575, 11.436, 13.899], [14.66, 0.257, 3.207], [6.893, 5.645, 6.761], [7.412, 8.432, 3.628], [2.559, 12.469, 3.125], [1.705, 4.527, 7.982], [0.852, 3.313, 5.463], [6.093, 9.661, 7.455], [2.198, 8.536, 8.059], [14.324, 6.012, 1.604], [9.159, 12.629, 1.863], [1.296, 0.378, 5.851], [0.418, 2.565, 9.761], [4.083, 6.237, 6.127], [5.131, 13.709, 0.163], [13.465, 2.964, 2.872], [9.888, 8.162, 9.336], [14.941, 6.92, 7.178], [10.644, 7.623, 2.59], [0.055, 9.478, 3.725], [10.073, 0.013, 5.734], [8.312, 8.166, 6.377]], "Te": [[9.713, 8.79, 14.577], [12.589, 7.757, 12.48], [1.026, 9.138, 12.771], [7.712, 1.57, 6.149], [3.538, 2.372, 12.675], [4.606, 9.316, 11.089], [13.138, 2.676, 6.357], [4.63, 8.483, 4.341], [6.45, 0.614, 12.994], [12.296, 4.918, 14.412], [12.704, 10.093, 6.38], [6.422, 6.018, 9.57], [12.968, 13.846, 8.444], [6.743, 11.495, 13.487], [12.995, 8.556, 1.391], [0.67, 10.755, 9.018], [5.057, 11.425, 2.19], [4.109, 0.119, 4.44], [13.107, 12.14, 0.017], [4.373, 2.3, 8.395], [1.159, 6.867, 3.906], [12.654, 4.392, 9.855], [1.605, 10.19, 1.405], [11.881, 6.114, 4.717], [1.804, 3.935, 1.121], [9.972, 11.01, 4.019], [13.948, 0.118, 11.807], [5.735, 7.998, 0.104], [12.903, 13.164, 3.907], [9.801, 11.674, 8.228], [9.09, 4.141, 12.065], [4.137, 3.888, 4.54], [3.18, 5.495, 11.468], [3.166, 0.628, 1.211], [2.887, 12.978, 12.515], [9.913, 0.6, 9.616], [2.054, 10.964, 5.414], [2.596, 13.644, 7.977], [9.825, 4.459, 7.738], [10.207, 0.111, 13.941], [5.762, 4.004, 0.236], [6.348, 11.911, 5.768], [8.376, 9.533, 11.34], [6.183, 13.06, 9.951], [7.959, 1.653, 2.192], [7.515, 5.625, 3.433]]}}, "structure_as_vasp_had_left_it": {"cubic_cell_side_angstrom": 14.976, "positions_angstrom": {"Ge": [[7.376, 5.923, 14.31], [2.332, 7.949, 10.685], [10.27, 5.557, 10.135], [14.227, 12.354, 6.424], [5.0, 5.361, 2.379], [12.025, 9.278, 10.374], [8.371, 2.457, 8.593], [3.491, 7.637, 1.92], [3.618, 11.989, 10.212], [8.324, 2.093, 14.501], [7.513, 10.915, 9.288], [1.246, 3.011, 13.709], [14.615, 1.195, 14.086], [7.488, 10.047, 0.751], [14.441, 0.919, 7.764], [13.7, 8.977, 8.559], [0.866, 5.222, 12.714], [8.936, 12.521, 5.923]], "Sb": [[6.598, 13.908, 2.723], [6.449, 3.307, 10.344], [5.142, 14.55, 7.101], [11.55, 11.712, 11.313], [11.192, 1.962, 11.819], [14.365, 6.39, 10.869], [2.712, 0.885, 10.301], [10.404, 0.091, 2.832], [14.246, 12.228, 12.249], [0.829, 14.245, 0.568], [8.343, 13.648, 12.128], [12.434, 2.243, 0.284], [9.874, 5.151, 1.243], [1.452, 6.702, 14.832], [10.76, 3.685, 3.722], [3.479, 10.375, 13.586], [10.645, 11.444, 14.042], [14.672, 0.216, 3.189], [6.932, 5.631, 6.746], [7.458, 8.42, 3.599], [2.564, 12.5, 3.113], [1.75, 4.518, 7.941], [0.888, 3.31, 5.414], [6.099, 9.621, 7.437], [2.175, 8.517, 8.008], [14.291, 6.001, 1.676], [9.12, 12.602, 1.89], [1.29, 0.364, 5.827], [0.421, 2.581, 9.721], [4.116, 6.233, 6.092], [5.158, 13.743, 0.145], [13.425, 2.897, 2.879], [9.835, 8.144, 9.349], [14.915, 6.867, 7.159], [10.636, 7.613, 2.624], [0.029, 9.525, 3.749], [10.086, 0.009, 5.748], [8.361, 8.163, 6.363]], "Te": [[9.693, 8.784, 14.618], [12.558, 7.789, 12.462], [0.992, 9.173, 12.768], [7.703, 1.539, 6.176], [3.547, 2.405, 12.661], [4.558, 9.384, 11.031], [13.146, 2.731, 6.34], [4.669, 8.478, 4.301], [6.479, 0.643, 12.964], [12.339, 4.962, 14.45], [12.693, 10.045, 6.345], [6.398, 6.025, 9.546], [12.949, 13.845, 8.429], [6.792, 11.543, 13.499], [12.988, 8.55, 1.419], [0.633, 10.753, 8.955], [5.057, 11.448, 2.161], [4.095, 0.101, 4.427], [13.298, 12.08, 14.918], [4.386, 2.264, 8.413], [1.126, 6.917, 4.008], [12.657, 4.358, 9.914], [1.658, 10.134, 1.406], [11.899, 6.075, 4.725], [1.814, 3.954, 1.106], [9.972, 10.987, 4.043], [13.942, 0.161, 11.767], [5.687, 8.001, 0.07], [12.906, 13.118, 3.877], [9.785, 11.682, 8.249], [9.088, 4.15, 12.098], [4.153, 3.872, 4.517], [3.165, 5.546, 11.461], [3.199, 0.673, 1.222], [2.843, 13.018, 12.649], [9.932, 0.599, 9.643], [2.078, 10.986, 5.408], [2.569, 13.632, 7.991], [9.833, 4.444, 7.757], [10.239, 0.04, 13.946], [5.814, 3.979, 0.188], [6.345, 11.891, 5.749], [8.343, 9.532, 11.371], [6.163, 13.065, 9.939], [7.984, 1.652, 2.215], [7.542, 5.598, 3.414]]}}, "electronic_dielectric_constant": null, "notes_on_the_results": {"why_null": "Values of refractive_index that aren't known to be sound are left out. Values of youngs_modulus_gpa, bulk_modulus_gpa and shear_modulus_gpa that aren't known to be sound are left out."}, "run_times": ["melt and quench on a learned NEP in LAMMPS, and an anneal on PET-MAD-S 1.6, 6 runs (98 to 102 atoms): 828 to 1,174 s each on 4 vCPUs (AMD EPYC).", "r²SCAN+rVV10 relaxation in our DFT code, 6 runs (98 to 102 atoms): 66 to 269 s each on 8 vCPUs (AMD EPYC).", "r²SCAN optical spectrum and HSE06 levels in our DFT code, 6 runs (98 to 102 atoms): 107 to 218 s each on 16 vCPUs (AMD EPYC, Intel Xeon)."]}